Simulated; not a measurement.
{"formula": "Tb2Cu(SO4)2(TeO3)2", "space_group": "P-1", "property": "phonon spectrum", "method": {"name": "harmonic phonons by finite displacements in r²SCAN", "program": "Our DFT code for the forces and phonopy 4.13 for the interpolation, with our own scripts for the force constants and sums", "known_error": "In our tests of r²SCAN on magnetic insulators, mostly with a U, the highest optical frequency at Γ, without any longitudinal shift, was typically 1% from the measured one and at worst 35% (17 crystals), and the entropy, which lacks the spins' part, up to 22% too low (4)."}, "notes": ["The force constants are from frozen waves at 8 distinct wavevectors, on a superlattice that is at least 10 Å across.", "The LO–TO splitting is from Born charges and ε∞ found by perturbation theory in our DFT code with PBEsol+U, on the crystal as relaxed in PBEsol+U, with a U of 7 eV on Cu, so the longitudinal modes and the highest frequency are less sure than the rest.", "The optical frequencies at Γ are without the shift of the longitudinal modes.", "The sums over the modes are given whether or not the crystal survives to each temperature, and leave out anharmonicity, thermal expansion and the spins' part.", "The sums also lack the part of the 4f electrons that are held in the core.", "An instability between the calculated wavevectors could be missed, as could a weak one to a uniform strain.", "The Debye temperature is that of a Debye spectrum with the same mean frequency, and can lie far from the usual one, which rests on the sound waves.", "The dispersion's lines are in the reciprocal axes of the conventional cell, and run from Γ up to the wave that doubles the primitive cell. A point with * is interpolated, which is least sure for the lowest branches, and can make a real mode imaginary. At ζ = 0 the longitudinal modes have their shift for that direction.", "Wavevectors q are in the reciprocal axes of the conventional cell.", "Our tests of these vibrations against measurement had no crystal with a partly filled 4f shell in the core.", "The values leave out spin–orbit coupling.", "The remaining notes are on the crystal's structure and ground state.", "Tb is calculated as trivalent, with its 4f electrons held in the core, so their moment and levels are left out. Its PAW file is pslibrary's, regenerated with an added f projector that was set by agreement with VASP.", "Tb's filled 4f level can really lie above the anions' bands, and narrow the gap greatly.", "The ground state's values with spin–orbit coupling are our DFT code's without it, plus the changes that VASP finds in r²SCAN, since our DFT code can't add it with our PAW files that hold 4f electrons in the core.", "r²SCAN can choose the wrong magnetic order, or give one to a crystal that really has none."], "caution": "The crystal's structure or ground state is in some doubt; see the notes after the results.", "structure": {"cell": {"a": 5.171, "b": 7.857, "c": 8.146, "alpha": 62.33, "beta": 74.11, "gamma": 85.34}, "sites": [["Tb", "2i", 0.0662, 0.2498, 0.5208], ["Cu", "1a", 0, 0, 0], ["Te", "2i", 0.4924, 0.7281, 0.1522], ["S", "2i", 0.2565, 0.7456, 0.7512], ["O", "2i", 0.1403, 0.7433, 0.9369], ["O", "2i", 0.1488, 0.5835, 0.7396], ["O", "2i", 0.1766, 0.9202, 0.5941], ["O", "2i", 0.2527, 0.9276, 0.1558], ["O", "2i", 0.2552, 0.5597, 0.3878], ["O", "2i", 0.2709, 0.1861, 0.7578], ["O", "2i", 0.4481, 0.2597, 0.2858]], "relaxed_in": "r²SCAN", "starting_structure": "a measured one from the Crystallography Open Database"}, "values": {"has_imaginary_modes": false, "highest_frequency_cm-1": 1247, "optical_frequencies_at_gamma_cm-1": [74, 92, 94, 99, 105, 116, 125, 132, 136, 138, 150, 160, 165, 168, 173, 177, 182, 188, 189, 199, 208, 210, 213, 228, 231, 252, 270, 285, 314, 328, 370, 397, 399, 428, 431, 438, 460, 491, 495, 495, 577, 592, 598, 598, 610, 622, 657, 659, 687, 698, 748, 763, 988, 1005, 1049, 1077, 1116, 1122, 1180, 1189], "highest_longitudinal_frequency_at_gamma_cm-1": 1247, "frequencies_at_zone_boundary_cm-1": {"q = (0, 1/2, 0)": [37, 50, 59, 69, 88, 93, 99, 107, 118, 122, 134, 137, 140, 152, 163, 164, 167, 172, 174, 179, 190, 193, 206, 208, 212, 217, 218, 227, 257, 272, 289, 331, 341, 362, 406, 414, 420, 426, 431, 479, 486, 496, 496, 586, 588, 597, 602, 622, 633, 659, 663, 695, 713, 744, 767, 996, 1003, 1078, 1082, 1118, 1124, 1168, 1206], "q = (0, 1/2, 1/2)": [38, 53, 56, 80, 86, 97, 98, 111, 115, 126, 135, 138, 142, 146, 148, 161, 164, 165, 178, 184, 189, 190, 196, 214, 218, 224, 228, 240, 251, 276, 284, 322, 331, 368, 397, 402, 428, 431, 437, 456, 491, 493, 518, 577, 591, 598, 608, 613, 624, 659, 668, 689, 699, 764, 765, 989, 1005, 1054, 1079, 1117, 1122, 1179, 1245], "q = (0, 0, 1/2)": [52, 59, 62, 74, 75, 93, 101, 113, 117, 120, 127, 138, 142, 144, 153, 161, 168, 170, 173, 182, 182, 191, 207, 208, 219, 223, 227, 238, 259, 273, 292, 329, 329, 362, 412, 413, 418, 428, 428, 482, 488, 490, 498, 586, 587, 595, 599, 625, 633, 660, 664, 692, 704, 753, 772, 996, 1004, 1065, 1076, 1115, 1124, 1184, 1217], "q = (1/2, 1/2, 1/2)": [59, 69, 75, 82, 89, 99, 101, 112, 126, 126, 133, 134, 136, 143, 150, 164, 165, 168, 171, 185, 187, 206, 207, 214, 219, 222, 224, 244, 256, 272, 288, 288, 334, 359, 410, 417, 418, 431, 452, 458, 476, 496, 513, 585, 590, 595, 597, 634, 646, 659, 660, 671, 737, 751, 752, 991, 1001, 1050, 1077, 1145, 1167, 1171, 1182], "q = (1/2, 0, 0)": [64, 71, 74, 84, 99, 103, 111, 112, 122, 125, 127, 130, 131, 148, 150, 159, 164, 173, 179, 180, 193, 196, 208, 212, 213, 226, 229, 244, 251, 270, 285, 296, 331, 361, 406, 415, 416, 433, 455, 457, 477, 496, 509, 586, 589, 598, 598, 634, 649, 661, 661, 672, 734, 751, 755, 991, 1001, 1049, 1076, 1140, 1168, 1177, 1180], "q = (1/2, 0, 1/2)": [69, 72, 74, 81, 88, 91, 100, 108, 113, 117, 131, 131, 142, 146, 159, 163, 164, 172, 173, 179, 196, 199, 201, 212, 222, 223, 234, 250, 261, 267, 282, 289, 332, 385, 394, 402, 423, 431, 455, 455, 484, 493, 513, 580, 593, 595, 601, 632, 635, 654, 662, 700, 726, 744, 757, 993, 1000, 1051, 1070, 1142, 1166, 1172, 1190], "q = (1/2, 1/2, 0)": [73, 76, 79, 81, 98, 100, 102, 106, 111, 122, 130, 132, 135, 150, 154, 164, 164, 170, 176, 179, 191, 197, 207, 207, 222, 225, 226, 248, 261, 266, 288, 289, 332, 380, 394, 404, 428, 428, 456, 463, 479, 498, 501, 580, 593, 594, 597, 632, 635, 655, 666, 697, 725, 747, 753, 993, 999, 1051, 1070, 1148, 1167, 1170, 1183]}, "dispersion_cm-1": {"(ζ, 0, 0)": {"ζ = 0": [0, 0, 0, 74, 92, 94, 99, 105, 116, 125, 131, 136, 142, 150, 160, 168, 173, 176, 177, 184, 188, 190, 199, 208, 213, 222, 228, 235, 259, 270, 306, 317, 328, 370, 398, 399, 428, 431, 456, 460, 494, 495, 504, 578, 592, 598, 599, 618, 622, 659, 666, 698, 727, 748, 763, 988, 1005, 1049, 1077, 1116, 1159, 1180, 1195], "ζ = 1/4*": [40, 45, 63, 82, 92, 98, 103, 111, 121, 124, 129, 135, 139, 140, 158, 162, 170, 173, 174, 179, 192, 195, 201, 210, 213, 220, 232, 245, 264, 272, 283, 303, 333, 368, 400, 405, 424, 432, 453, 463, 482, 495, 509, 582, 592, 597, 599, 624, 633, 660, 663, 688, 733, 746, 761, 990, 1003, 1049, 1077, 1127, 1167, 1175, 1189], "ζ = 1/2": [64, 71, 74, 84, 99, 103, 111, 112, 122, 125, 127, 130, 131, 148, 150, 159, 164, 173, 179, 180, 193, 196, 208, 212, 213, 226, 229, 244, 251, 270, 285, 296, 331, 361, 406, 415, 416, 433, 455, 457, 477, 496, 509, 586, 589, 598, 598, 634, 649, 661, 661, 672, 734, 751, 755, 991, 1001, 1049, 1076, 1140, 1168, 1177, 1180]}, "(0, ζ, 0)": {"ζ = 0": [0, 0, 0, 74, 92, 94, 100, 105, 116, 131, 133, 136, 139, 150, 161, 165, 168, 173, 178, 186, 188, 199, 199, 209, 213, 213, 228, 235, 252, 270, 291, 328, 348, 370, 398, 406, 428, 431, 438, 460, 492, 495, 499, 578, 592, 598, 603, 622, 633, 659, 661, 698, 712, 748, 763, 994, 1005, 1077, 1083, 1116, 1123, 1180, 1195], "ζ = 1/4*": [24, 33, 49, 72, 80, 90, 100, 113, 121, 124, 130, 139, 140, 154, 161, 165, 167, 170, 176, 185, 187, 196, 205, 208, 211, 214, 224, 231, 254, 272, 290, 329, 345, 365, 403, 409, 423, 429, 434, 469, 491, 493, 499, 581, 591, 596, 603, 622, 633, 658, 663, 697, 713, 746, 765, 995, 1004, 1077, 1083, 1117, 1123, 1173, 1202], "ζ = 1/2": [37, 50, 59, 69, 88, 93, 99, 107, 118, 122, 134, 137, 140, 152, 163, 164, 167, 172, 174, 179, 190, 193, 206, 208, 212, 217, 218, 227, 257, 272, 289, 331, 341, 362, 406, 414, 420, 426, 431, 479, 486, 496, 496, 586, 588, 597, 602, 622, 633, 659, 663, 695, 713, 744, 767, 996, 1003, 1078, 1082, 1118, 1124, 1168, 1206]}, "(0, 0, ζ)": {"ζ = 0": [0, 0, 0, 74, 92, 95, 100, 105, 116, 126, 131, 136, 138, 150, 164, 167, 168, 173, 181, 184, 188, 189, 199, 210, 213, 223, 228, 242, 252, 270, 294, 328, 328, 370, 398, 405, 428, 431, 442, 460, 492, 495, 502, 578, 592, 598, 599, 622, 635, 658, 659, 698, 699, 763, 764, 994, 1005, 1060, 1077, 1116, 1123, 1180, 1219], "ζ = 1/4*": [28, 36, 46, 75, 85, 92, 102, 111, 118, 122, 129, 134, 137, 150, 159, 163, 169, 174, 177, 181, 185, 191, 202, 211, 215, 224, 226, 241, 255, 271, 293, 328, 330, 365, 403, 410, 424, 430, 434, 470, 490, 495, 500, 580, 591, 596, 599, 623, 634, 658, 662, 694, 703, 756, 770, 995, 1005, 1062, 1077, 1116, 1123, 1182, 1218], "ζ = 1/2": [52, 59, 62, 74, 75, 93, 101, 113, 117, 120, 127, 138, 142, 144, 153, 161, 168, 170, 173, 182, 182, 191, 207, 208, 219, 223, 227, 238, 259, 273, 292, 329, 329, 362, 412, 413, 418, 428, 428, 482, 488, 490, 498, 586, 587, 595, 599, 625, 633, 660, 664, 692, 704, 753, 772, 996, 1004, 1065, 1076, 1115, 1124, 1184, 1217]}}, "density_of_states": {"bin_width_cm-1": 100, "percent_of_modes": [10, 25, 15, 5, 12, 7, 9, 5, 0, 2, 5, 6, 1]}, "mean_frequency_cm-1": 424, "mean_frequency_by_element_cm-1": {"Tb": 132, "Cu": 206, "Te": 186, "S": 685, "O": 478}, "debye_temperature_of_the_mean_frequency_K": 813, "widest_gap_cm-1": 215, "branch_groups": [{"branches": 33, "range_cm-1": [0, 348], "kinetic_energy_percent": {"O": 52, "Tb": 18, "Te": 16}}, {"branches": 1, "range_cm-1": [359, 385], "kinetic_energy_percent": {"O": 93}}, {"branches": 9, "range_cm-1": [394, 525], "kinetic_energy_percent": {"O": 94}}, {"branches": 12, "range_cm-1": [577, 773], "kinetic_energy_percent": {"O": 85, "S": 11}}, {"branches": 2, "range_cm-1": [988, 1005], "kinetic_energy_percent": {"O": 96}}, {"branches": 2, "range_cm-1": [1049, 1088], "kinetic_energy_percent": {"O": 61, "S": 39}}, {"branches": 4, "range_cm-1": [1115, 1247], "kinetic_energy_percent": {"O": 56, "S": 43}}], "zero_point_energy_meV_per_atom": 78.8, "vibrational_free_energy_meV_per_atom": {"50 K": 79, "100 K": 77, "200 K": 66, "298 K": 49, "600 K": -37, "1000 K": -205}, "vibrational_entropy_J_per_K_mol_atoms": {"50 K": 1.7, "100 K": 5.8, "200 K": 13.7, "298 K": 20.1, "600 K": 34.1, "1000 K": 45.9}, "isochoric_heat_capacity_J_per_K_mol_atoms": {"50 K": 3.6, "100 K": 8.5, "200 K": 14.3, "298 K": 17.7, "600 K": 22.2, "1000 K": 23.8}, "isochoric_specific_heat_at_298_K_J_per_g_K": 0.401, "mean_on_site_force_constant_N_per_m": {"Tb": 210, "Cu": 206, "Te": 462, "S": 1230, "O": 301}, "rms_displacement_along_one_axis_at_298_K_Å": {"Tb": 0.078, "Cu": 0.085, "Te": 0.08, "S": 0.081, "O": 0.105}, "rms_displacement_along_one_axis_at_0_K_Å": {"Tb": 0.032, "Cu": 0.041, "Te": 0.034, "S": 0.042, "O": 0.061}, "rms_displacement_by_axis_at_298_K_Å": {"Tb": {"a": 0.078, "b": 0.075, "c": 0.08}, "Cu": {"a": 0.073, "b": 0.098, "c": 0.091}, "Te": {"a": 0.072, "b": 0.082, "c": 0.079}, "S": {"a": 0.085, "b": 0.078, "c": 0.08}, "O": {"a": 0.105, "b": 0.104, "c": 0.104}}}, "ground_state": {"method": "r²SCAN", "program": "our DFT code", "energy_above_hull_meV_per_atom": 0, "magnetic_order_without_4f_moments": "antiferromagnetic"}, "notes_on_the_results": {"notes": ["The zone's boundary is listed only where a wave doubles the cell. The softest mode there has 36% of its kinetic energy on Tb, 26% on O and 22% on Te. O moves furthest.", "The forces are those of its calculated antiferromagnetic order at 0 K.", "The remaining notes are on the crystal's structure and ground state.", "Without a U, the gap in r²SCAN of a compound with moments on an open d shell can be several times too narrow."]}, "run_times": {"this_property": ["Our DFT code, r²SCAN single point, 308 runs (spin-polarised): from 46 s (42 atoms, 48 k-points) to 3.0 min (84 atoms, 24 k-points) on 16 vCPUs (AMD EPYC), summing to 9.6 h.", "Our DFT code, PBEsol+U single point, 3 runs (42 atoms, spin-polarised): from 20 s (18 k-points) to 57 s (80 k-points) on 16 vCPUs (AMD EPYC), summing to 2.1 min.", "Our DFT code, PBEsol+U search for the lowest filling of the orbitals (42 atoms, 8 k-points, spin-polarised, light settings): 39 s on 4 vCPUs (AMD EPYC).", "Our DFT code, PBEsol+U relaxation (42 atoms, 18 k-points, spin-polarised, 10 steps): 2.9 min on 16 vCPUs (AMD EPYC).", "Our DFT code, PBEsol+U single point with band energies, 2 runs (42 atoms, 80 k-points, spin-polarised): 97 s (bands at 45 k-points) and 2.0 min (bands at 87 k-points) on 16 vCPUs (AMD EPYC).", "Our DFT code, PBEsol+U DFPT permittivity and Born charges with their ground state (42 atoms, 32 k-points, 32-point k-mesh for the field's response in a reduced basis, spin-polarised): 9.9 min on 32 vCPUs (AMD EPYC).", "phonopy, phonon spectrum and thermal properties from given force constants (21 atoms): 10 s on 4 vCPUs (AMD EPYC).", "phonopy, phonon density of states from given force constants (21 atoms): 5 s on 4 vCPUs (AMD EPYC).", "phonopy, phonon dispersion from given force constants (21 atoms): 2 s on 4 vCPUs (AMD EPYC).", "Together these used 162 vCPU-hours."]}}